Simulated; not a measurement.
{"conductor": "Al3Zr (D023)", "grain_boundary": "asymmetric 90° boundary (1 -1 0)/(0 0 -1)", "series": ["Asymmetric high-angle grain boundaries in Al3Zr (D023)"], "method_of_the_energies": "Plane-wave PAW DFT in our DFT code, at 0 K, without vibrations or spin–orbit coupling. The periodic cell has 176 atoms, and two boundaries about 16 Å apart, which an inversion makes alike. r²SCAN relaxed its atoms (to 0.015 eV/Å, on a coarser mesh, and without the program's test for saddles) and its third vector. The energies are single points on a mesh of 20 k-points in the whole zone, in a single layer along the normal, with a Gaussian smearing of 0.15 eV extrapolated to none, and with the search for lower electronic states on. Those in PBEsol and RPBE are on r²SCAN's structures, scaled evenly to each method's own bulk volume. The plane waves fade out smoothly around 450 eV in r²SCAN, 450 eV in PBEsol and 450 eV in RPBE. The boundary's energy is the excess over the perfect crystal, strained as each grain is, on the same k-points in the plane, so that much of their error cancels.", "method_of_the_resistance": "Landauer transmission at zero bias between two semi-infinite perfect crystals, from plane-wave PAW DFT in our DFT code, in r²SCAN, PBEsol and LAK (the meta-GGA of Lebeda, Aschebrock and Kümmel), all on one structure. The junction's potential comes from a slab of 366 atoms, with about 15 Å or more of each crystal, k-points that span 38 Å or more, a Gaussian smearing of 0.1 eV and no search for lower electronic states. Each crystal's potential comes from a bulk run of its own. The plane waves fade out smoothly around 300 eV in r²SCAN, 300 eV in PBEsol and 570 eV in LAK. The conductance per area, G, is averaged over the electrons' energies at 300 K, with the atoms at rest, and is summed over 62 inequivalent k-points in r²SCAN, on a fixed mesh of 12×10. With G₁ and G₂ the perfect crystals' ballistic conductances, the specific resistance is 1/G − (1/G₁ + 1/G₂)/2, a formula that takes the arriving electrons' directions to be randomised. 1 fΩ m² is 10⁻¹⁵ Ω m². The junction is one boundary of the periodic cell, cut midway to the next on each side, and not relaxed again. The program's second, refined self-consistent run was left out.", "structure_found_by": "Learned potentials only proposed the structures. 4 independent searches, and one more from their best, made 21,595 trials on the learned NEP89 and PET-MAD-XS, many with annealing, that varied the grains' slide and the boundary's number of atoms, and exchanged unlike atoms, at the crystal's own composition. The learned PET-MAD ranked the best, and another learned potential annealed the lowest again. r²SCAN relaxed 11 candidates, and this is the lowest that ended soundly, as the relaxation's mesh ranked them. No larger repeat was tried, and the search kept the boundary to a layer about 10 Å thick.", "tests": "These tests began from our usual meshes, which have a single layer of k-points along the normal. We tested one randomly drawn high-angle boundary in each of nine conductors, in r²SCAN. Grains about 1.7 times as thick changed the energy by at most 3%. Outside MoSi2, they changed the resistance by 4% in Cu and by under 2% in the rest. In six, 18 Å of each crystal in place of 11, and a finer sum over k-points, each changed the resistance by under 1%. MoSi2's changed by 7% with a longer slab and by 2% with a finer sum. Searches twice as long, from other seeds, changed the energy by at most 1.9% for eight boundaries in elemental metals and eight in compounds, but two of their resistances by 5 and 9%. For one boundary each in CoAl, RhAl, IrAl, NiSi and NiSi2, 22 Å of each crystal in place of 15 changed the resistance by at most 0.4%, though a crystal's potential had strayed by up to 0.5 eV. On 15 ordered grain boundaries in 11 conductors, 25 Å of each crystal in the slab changed the resistance by at most 0.5%. As a second code, SIESTA with TBtrans repeated 21 of our smaller general boundaries and faults in PBEsol, on the same structures and by the same formula. Of those, 9 had guests, and all were drawn at random. Our DFT code's whole resistance differed from SIESTA's by a median 0.9%, and by at most 19%.", "lab_check": "We found no usable measurement of the resistance of a boundary or fault in such a compound. On elemental metals' clean boundaries this method missed its lab check, as in earlier studies, since real polycrystals resisted up to several times as much. These energies haven't been compared with measurements.", "geometry": {"chosen": "At random, from the boundaries with unlike planes on the two sides that fit a small periodic cell, are turned by over 15° and lie over 10° from a symmetric one. It stands for a general boundary, but isn't a draw from a real film's.", "lower grain": {"plane": "(1 -1 0)", "along_x": "[1 1 -1]"}, "upper grain": {"plane": "(0 0 -1)", "along_x": "[-2 -1 0]"}, "disorientation_deg": 90, "that_smallest_equivalent_rotation's_axis_from_the_boundary's_normal_deg": 90, "largest_strain_of_either_grain_in_the_plane_percent": 0.73, "r²SCAN_lattice_constants_A": [4.002, 4.002, 17.224]}, "energy_J_m2": {"r²SCAN": 1.02, "PBEsol": 1.0, "RPBE": 0.89}, "resistance": {"r²SCAN": {"specific_resistance_fOhm_m2": 3.67, "conductance_per_fOhm_m2": 0.1522, "perfect_crystal's_ballistic_conductance_per_fOhm_m2": {"lower grain": 0.426, "upper grain": 0.29}, "percent_of_channels_reflected": {"lower grain": 64.3, "upper grain": 47.6}, "percent_that_must_reflect_for_want_of_a_channel_at_the_same_wavevector_of_this_cell": {"lower grain": 36.0, "upper grain": 5.0}, "change_in_the_resistance_on_every_other_k_point_percent": -2.8}, "PBEsol": {"specific_resistance_fOhm_m2": 3.59, "conductance_per_fOhm_m2": 0.1547, "perfect_crystal's_ballistic_conductance_per_fOhm_m2": {"lower grain": 0.432, "upper grain": 0.291}, "percent_of_channels_reflected": {"lower grain": 64.2, "upper grain": 46.8}, "percent_that_must_reflect_for_want_of_a_channel_at_the_same_wavevector_of_this_cell": {"lower grain": 37.0, "upper grain": 6.0}, "change_in_the_resistance_on_every_other_k_point_percent": -0.3}, "LAK": {"specific_resistance_fOhm_m2": 3.67, "conductance_per_fOhm_m2": 0.1527, "perfect_crystal's_ballistic_conductance_per_fOhm_m2": {"lower grain": 0.426, "upper grain": 0.294}, "percent_of_channels_reflected": {"lower grain": 64.1, "upper grain": 48.0}, "percent_that_must_reflect_for_want_of_a_channel_at_the_same_wavevector_of_this_cell": {"lower grain": 36.0, "upper grain": 7.0}, "change_in_the_resistance_on_every_other_k_point_percent": -3.1}}, "its_range_across_methods_as_percent_of_their_mean": 2.4, "resistivity_that_one_such_boundary_across_a_line_every_10_nm_would_add_uOhm_cm": {"r²SCAN": 36.7, "PBEsol": 35.9, "LAK": 36.7}, "resistance_over_that_of_a_wall_that_scatters_every_electron_at_random": {"r²SCAN": 1.3, "PBEsol": 1.2, "LAK": 1.3}, "copper_by_the_same_methods": {"of": "the mean of six asymmetric high-angle grain boundaries", "specific_resistance_fOhm_m2": {"r²SCAN": 0.185, "PBEsol": 0.184, "LAK": 0.19}, "this_one's_over_that": {"r²SCAN": 20, "PBEsol": 20, "LAK": 19}}, "another_form_of_this_boundary": {"about": "In r²SCAN, the next form, as the relaxation's mesh ranked them.", "energy_J_m2": 1.04, "specific_resistance_fOhm_m2": 4.41}, "the_boundary": {"about": "In r²SCAN, against the perfect crystal with as many atoms. An atom is disturbed if its dozen or so nearest neighbours lie, as a root mean square, over 0.28 Å from their places on either side, where one of the wrong element counts as missing.", "repeat's_area_A2": 96.8, "excess_volume_A3_per_A2": 0.21, "disturbed_atoms_per_nm2": 26.9, "thickness_of_their_layer_A": 4.0, "change_in_pairs_within_3.51_A_per_nm2": {"Al–Al": -6.2, "Al–Zr": -6.2, "Zr–Zr": 0.0}, "shortest_distances_A": {"Al–Al": {"here": 2.56, "in_the_bulk": 2.83}, "Al–Zr": {"here": 2.67, "in_the_bulk": 2.83}, "Zr–Zr": {"here": 3.73, "in_the_bulk": 4.0}}, "roomiest_hole's_distance_to_its_atoms_A": {"here": 2.46, "in_the_bulk": 2.02}}, "structure": {"repeat_in_the_plane_A": [[9.0065, 0.0, 0.0], [3.556, 10.7451, 0.0]], "lower_crystal": {"fills_the_heights_below_A": -0.708, "vectors_A": [[1.778, 5.3726, 0.0], [-9.0065, 0.0, 0.0], [-0.889, -2.6863, 2.8335]], "atoms_A": [["Zr", 17.865, 6.01, 0.0], ["Zr", 5.482, 10.108, 0.0], ["Al", 20.236, 6.716, 1.417], ["Al", 20.236, 6.716, -1.417], ["Al", 16.177, 8.059, 1.417], ["Al", 16.177, 8.059, -1.417], ["Al", 13.715, 7.383, 0.0], ["Al", 9.632, 8.734, 0.0]]}, "atoms_between_A": [["Al", 7.86, 3.36, -0.031], ["Zr", 7.082, 0.636, -0.017], ["Zr", 8.863, 6.008, -0.012], ["Al", 2.925, 2.013, -0.002], ["Al", 9.637, 8.732, 0.002], ["Zr", 3.7, 4.737, 0.012], ["Zr", 5.48, 10.109, 0.017], ["Al", 4.703, 7.385, 0.031], ["Al", 5.392, 2.686, 1.4], ["Al", 1.332, 4.029, 1.41], ["Al", 0.441, 1.346, 1.41], ["Al", 4.501, 0.004, 1.41], ["Al", 6.277, 5.373, 1.42], ["Al", 3.113, 9.394, 1.426], ["Al", 2.228, 6.72, 1.426], ["Al", 7.163, 8.06, 1.433], ["Al", 6.959, 0.676, 2.797], ["Al", 8.734, 6.052, 2.803], ["Zr", 7.99, 3.313, 2.815], ["Zr", 9.764, 8.692, 2.829], ["Zr", 2.79, 2.057, 2.845], ["Al", 3.827, 4.702, 2.849], ["Al", 5.599, 10.059, 2.853], ["Zr", 4.562, 7.43, 2.916], ["Al", 5.431, 2.732, 4.21], ["Al", 8.064, 10.682, 4.22], ["Al", 6.281, 5.387, 4.256], ["Al", 7.163, 8.045, 4.263], ["Al", 1.333, 4.019, 4.321], ["Al", 0.443, 1.351, 4.323], ["Al", 11.216, 6.731, 4.337], ["Al", 12.092, 9.399, 4.339], ["Zr", 8.832, 6.019, 5.587], ["Zr", 7.031, 0.651, 5.59], ["Al", 3.202, 1.921, 5.606], ["Al", 7.848, 3.386, 5.648], ["Zr", 3.739, 4.768, 5.673], ["Zr", 5.485, 10.06, 5.676], ["Al", 9.629, 8.711, 5.699], ["Al", 4.618, 7.412, 6.074], ["Al", 7.289, 7.982, 7.097], ["Al", 6.428, 5.363, 7.097], ["Al", 8.34, 10.61, 7.18], ["Al", 5.707, 2.627, 7.182], ["Al", 11.874, 9.5, 7.267], ["Al", 10.986, 6.779, 7.268], ["Al", 8.971, 1.505, 7.36], ["Al", 9.86, 4.18, 7.362], ["Al", 3.205, 3.291, 7.829], ["Al", 2.385, 0.818, 7.832], ["Zr", 8.657, 6.085, 9.314], ["Zr", 6.884, 0.699, 9.34], ["Al", 9.586, 8.751, 9.343], ["Al", 7.744, 3.401, 9.428], ["Al", 5.965, 6.972, 9.48], ["Zr", 3.279, 7.86, 9.549], ["Zr", 6.868, 9.63, 9.549], ["Zr", 5.09, 4.303, 9.55], ["Al", 4.131, 10.525, 9.557], ["Al", 2.363, 5.212, 9.561], ["Al", 4.194, 1.594, 9.637], ["Zr", 1.396, 2.52, 9.719], ["Al", 7.787, 7.851, 11.535], ["Al", 10.424, 6.994, 11.55], ["Al", 6.883, 5.197, 11.552], ["Al", 11.317, 9.663, 11.556], ["Al", 8.686, 10.528, 11.558], ["Al", 6.0, 2.492, 11.576], ["Al", 5.058, 8.754, 11.585], ["Al", 4.165, 6.083, 11.589], ["Al", 9.524, 4.341, 11.605], ["Al", 8.619, 1.583, 11.61], ["Al", 2.386, 0.686, 11.643], ["Al", 3.28, 3.407, 11.647], ["Zr", 3.251, 7.87, 13.612], ["Zr", 6.847, 9.654, 13.613], ["Zr", 5.065, 4.295, 13.623], ["Zr", 1.46, 2.503, 13.628], ["Zr", 8.653, 6.089, 13.632], ["Zr", 6.873, 0.702, 13.634], ["Al", 9.553, 8.763, 13.732], ["Al", 5.956, 6.976, 13.749], ["Al", 4.176, 1.602, 13.75], ["Al", 4.13, 10.554, 13.757], ["Al", 7.764, 3.397, 13.759], ["Al", 2.351, 5.193, 13.76], ["Al", 7.749, 7.872, 15.876], ["Al", 5.044, 8.765, 15.877], ["Al", 8.639, 10.56, 15.877], ["Al", 11.347, 9.658, 15.879], ["Al", 10.457, 6.977, 15.879], ["Al", 2.376, 0.71, 15.879], ["Al", 3.261, 3.401, 15.882], ["Al", 4.151, 6.082, 15.881], ["Al", 8.676, 1.604, 15.882], ["Al", 9.565, 4.294, 15.883], ["Al", 5.969, 2.499, 15.884], ["Al", 6.86, 5.187, 15.885]], "upper_crystal": {"fills_the_heights_above_A": 16.95, "vectors_A": [[-1.8168, 3.5817, 0.0], [-3.5948, -1.7908, 0.0], [2.706, -0.8955, 8.5989]], "atoms_A": [["Zr", 5.951, 6.977, 18.14], ["Zr", 5.951, 6.977, 5.022], ["Al", 4.154, 6.082, 20.18], ["Al", 5.043, 8.768, 20.18], ["Al", 4.154, 6.082, 15.88], ["Al", 5.043, 8.768, 15.88], ["Al", 5.951, 6.977, 13.74], ["Al", 5.951, 6.977, 9.422]]}}, "notes_on_the_results": {"doubts": ["In r²SCAN another form, within 0.02 J/m² of this one, resists 20% more."]}, "run_times": ["r²SCAN relaxation of the bulk, in our DFT code (8 atoms): 280 s on 16 vCPUs (Intel Xeon).", "r²SCAN relaxation of the two strained crystals, in our DFT code (8 atoms): 52 s on one H100.", "search for the boundary's low forms, on the learned potentials NEP89, PET-MAD-XS and PET-MAD, 5 runs: 5,453 to 5,520 s each on 32 vCPUs (AMD EPYC).", "anneals by molecular dynamics, and relaxations with a learned potential, and not DFT, 2 runs (168 to 176 atoms): 542 to 685 s each on one shared H100.", "r²SCAN relaxation of a form of the boundary, in our DFT code, 11 runs (168 to 176 atoms): 109 to 209 s each on 16 vCPUs (AMD EPYC 9755, Intel Xeon 6975P-C).", "r²SCAN single points of the grains' perfect crystals, in our DFT code, 2 runs (8 atoms): 15 to 114 s each on 16 vCPUs (AMD EPYC 9755, Intel Xeon 6975P-C).", "r²SCAN single point of the bicrystal, in our DFT code, 2 runs (168 to 176 atoms): 491 to 1,440 s each on 16 vCPUs (AMD EPYC 9755, AMD EPYC 9R45).", "PBEsol relaxation of the bulk, in our DFT code (8 atoms): 26 s on one H100.", "PBEsol single point of the bicrystal, in our DFT code (176 atoms): 555 s on 16 vCPUs (AMD EPYC 9755).", "PBEsol single points of the grains' perfect crystals, in our DFT code (8 atoms): 63 s on 16 vCPUs (AMD EPYC 9755).", "RPBE relaxation of the bulk, in our DFT code (8 atoms): 16 s on one H100.", "RPBE single point of the bicrystal, in our DFT code (176 atoms): 793 s on 16 vCPUs (Intel Xeon Platinum 8488C).", "RPBE single points of the grains' perfect crystals, in our DFT code (8 atoms): 69 s on 16 vCPUs (AMD EPYC 9755).", "r²SCAN transmission in our DFT code, 2 runs (362 to 366 atoms): 93 to 95 s each on one H100.", "PBEsol transmission in our DFT code (366 atoms): 95 s on one H100.", "LAK transmission in our DFT code (366 atoms): 218 s on one H100."]}